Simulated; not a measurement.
{"formula": "Zr2NiRuSb2", "space_group": "I-42d", "property": "Raman spectrum", "method": {"name": "harmonic modes at Γ, from force constants, Born charges and Raman tensors by perturbation theory in r²SCAN, with Placzek's formula for a powder's areas at 532 nm and 300 K, off resonance", "program": "Our DFT code, with our own scripts for the modes, their symmetries and their areas", "known_error": "In our tests on 40 insulators, half of 110 measured Raman lines were met within 1.4%, and nine in ten within 7%; the line of largest area was the one that is measured strongest in 8 of 10 crystals (whose spectra we took from memory), and no efficiency was set against a measured one."}, "notes": ["Strongest means of largest area. Widths aren't calculated, and a narrow line may stand taller.", "Only a few kinds of bond are examined in naming a mode's motion, so it may also stretch others.", "Stability away from Γ wasn't calculated.", "The values leave out spin–orbit coupling."], "caution": "Some of these results are doubtful; see the notes after them.", "structure": {"cell": {"a": 6.215, "c": 12.415}, "sites": [["Zr", "8d", 0.2473, 0.25, 0.125], ["Ni", "4a", 0, 0, 0], ["Ru", "4b", 0, 0, 0.5], ["Sb", "8d", 0.7535, 0.25, 0.125]], "relaxed_in": "r²SCAN", "starting_structure": "a calculated one from the Open Quantum Materials Database"}, "values": {"lines_allowed_by_symmetry": 20, "strongest_line_cm-1": 216, "strongest_line_percent_of_area": 18, "strongest_line_efficiency_1e-9_per_cm_per_sr": 2300, "total_efficiency_1e-9_per_cm_per_sr": 13000, "lines": [{"frequency_cm-1": 110, "symmetry": "A1", "area_percent_of_strongest": 8, "kinetic_energy_and_motion": "Sb 66%, Zr 34%"}, {"frequency_cm-1": 111, "symmetry": "B2", "area_percent_of_strongest": 21, "kinetic_energy_and_motion": "Sb 62%, Zr 34%"}, {"frequency_cm-1": 114, "symmetry": "E", "area_percent_of_strongest": 1, "kinetic_energy_and_motion": "Sb 66%, Zr 29%"}, {"frequency_cm-1": 115, "symmetry": "B1", "area_percent_of_strongest": 15, "kinetic_energy_and_motion": "Sb 62%, Zr 37%"}, {"frequency_cm-1": 145, "symmetry": "E", "area_percent_of_strongest": "<1", "kinetic_energy_and_motion": "Sb 82%, Ru 16%"}, {"frequency_cm-1": 162, "symmetry": "B2", "area_percent_of_strongest": 8, "kinetic_energy_and_motion": "Ni 37%, Ru 37%, Zr 23%"}, {"frequency_cm-1": 162, "symmetry": "B1", "area_percent_of_strongest": "<1", "kinetic_energy_and_motion": "Ni 44%, Ru 29%, Zr 22%"}, {"frequency_cm-1": 167, "symmetry": "E", "area_percent_of_strongest": "<1", "kinetic_energy_and_motion": "Ni 36%, Ru 30%, Zr 28%"}, {"frequency_cm-1": 178, "symmetry": "E", "area_percent_of_strongest": 13, "kinetic_energy_and_motion": "Zr 75%"}, {"frequency_cm-1": 186, "symmetry": "E", "area_percent_of_strongest": 8, "kinetic_energy_and_motion": "Ru 44%, Ni 36%; stretches Ru–Sb"}, {"frequency_cm-1": 192, "symmetry": "B2", "area_percent_of_strongest": 16, "kinetic_energy_and_motion": "Sb 58%, Zr 28%"}, {"frequency_cm-1": 196, "symmetry": "E", "area_percent_of_strongest": 20, "kinetic_energy_and_motion": "Zr 40%, Sb 31%, Ni 27%; stretches Ni–Sb"}, {"frequency_cm-1": 209, "symmetry": "E", "area_percent_of_strongest": 53, "kinetic_energy_and_motion": "Ni 62%, Zr 17%; stretches Ni–Sb"}, {"frequency_cm-1": 215, "symmetry": "B2", "area_percent_of_strongest": 65, "kinetic_energy_and_motion": "Ni 44%, Zr 40%; stretches Ni–Sb"}, {"frequency_cm-1": 216, "symmetry": "E", "area_percent_of_strongest": 100, "kinetic_energy_and_motion": "Zr 46%, Ru 20%, Sb 17%"}, {"frequency_cm-1": 217, "symmetry": "B1", "area_percent_of_strongest": 22, "kinetic_energy_and_motion": "Ni 49%, Zr 27%, Sb 18%; stretches Ni–Sb"}, {"frequency_cm-1": 223, "symmetry": "E", "area_percent_of_strongest": 76, "kinetic_energy_and_motion": "Ru 54%, Zr 27%, Sb 19%; stretches Ru–Sb"}, {"frequency_cm-1": 224, "symmetry": "B2", "area_percent_of_strongest": 36, "kinetic_energy_and_motion": "Zr 44%, Sb 29%, Ru 27%; stretches Ru–Sb"}, {"frequency_cm-1": 225, "symmetry": "B1", "area_percent_of_strongest": 20, "kinetic_energy_and_motion": "Ru 65%; stretches Ru–Sb"}, {"frequency_cm-1": 230, "symmetry": "A1", "area_percent_of_strongest": 74, "kinetic_energy_and_motion": "Zr 66%, Sb 34%"}], "optical_modes_by_where_symmetry_allows_them": {"Raman": "2A1 + 4B1", "Raman and infrared": "5B2 + 9E", "neither Raman nor infrared": "4A2"}, "mean_electronic_permittivity": 17.47}, "ground_state": {"method": "r²SCAN", "program": "our DFT code", "energy_above_hull_meV_per_atom": 0, "magnetic_order": "none"}, "repeats": [{"of": "the Raman spectrum", "report": ["The force constants were calculated again, by displacements in VASP with r²SCAN, on the first calculation's structure, with no atom relaxed again. The highest mode lies at 239 cm⁻¹. The line at 216 cm⁻¹ moves to 216. The strengths weren't repeated, so the choice of the strongest line is the first calculation's. They would be compared in PBEsol, whose gap here is under the 1 eV that VASP's permittivity needs to settle.", "A value that rests on strengths which weren't repeated (here the scattering efficiency of the strongest Raman line above 50 cm⁻¹; the scattering efficiency of all the Raman lines above 50 cm⁻¹, longitudinal ones aside; the share of the strongest Raman line in the spectrum's area) isn't checked by this."], "run_times": {"this_calculation": ["Our DFT code, r²SCAN DFPT Γ-point phonons with their ground state (12 atoms, 5×5×5 k-mesh): 82 s on 16 vCPUs (Intel Xeon).", "Our DFT code, PBEsol DFPT Raman tensors and χ⁽²⁾ with their ground state (12 atoms, 4×4×4 k-mesh, 6×6×6 k-mesh for the density and further k-points of its own for the field's response): 2.8 min on 16 vCPUs (Intel Xeon)."]}}], "notes_on_the_results": {"notes": ["The line at 223 cm⁻¹ is 76% as strong as the strongest, so the calculation's error could make them change places.", "A spectrum might not resolve the strongest and the lines at 214.7 and 216.8 cm⁻¹. As one line, they would have an efficiency of 4250 × 10⁻⁹ per cm and steradian, but only vibrations that symmetry makes equal count as one line here.", "With a least direct gap of only 0.90 eV in r²SCAN, the Raman strengths are rough, and in our test a gap of 1.2 eV gave ZnO the wrong strongest line. They grow fast as a gap narrows, so any error in the gap shows in them, and a laser of 2.33 eV that is near the real gap, or above it, gives other strengths, by resonance.", "Polar modes are given at their transverse frequencies, with only the Raman area that is scattered within about 15 cm⁻¹ of those. Their longitudinal and oblique waves scatter at other frequencies, up to 261 cm⁻¹, and are left out of the lines, the total and the shares.", "The remaining notes are on the crystal's structure and ground state.", "Without spin–orbit coupling, a narrow gap in r²SCAN of a compound of Sb, Te, Hg or Tl can be too wide as well as too narrow."]}, "run_times": {"this_property": ["Our DFT code, r²SCAN DFPT Γ-point phonons, permittivity and Born charges with their ground state (12 atoms, 5×5×5 k-mesh, further k-points of its own for the field's response): 71 s on 16 vCPUs (Intel Xeon).", "Our DFT code, r²SCAN DFPT Raman tensors and χ⁽²⁾ with their ground state (12 atoms, 4×4×4 k-mesh, 6×6×6 k-mesh for the density and further k-points of its own for the field's response): 2.6 min on 16 vCPUs (Intel Xeon).", "Together these used 60 vCPU-minutes."]}}